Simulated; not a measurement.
{"formula": "MgIr2Ge2", "space_group": "P4/nmm", "property": "plasma frequency and Fermi velocity", "method": {"name": "r²SCAN", "program": "The DFT code and BoltzTraP2 26.3.1", "known_error": "In our tests on 28 metals, its plasma frequencies missed the measured ones by 13% in the median and were mostly too high, most of all in the magnets Fe and FeSn, at 1.7 and 2.6 times the measured."}, "notes": ["BoltzTraP2 interpolated the bands from 765 irreducible k-points. The sums over the Fermi surface are at 300 K, without spin–orbit coupling. The plasma frequency is Drude's, unscreened. All electrons are taken to have one mean free path λ, which isn't calculated. Correlations that make electrons heavier are left out."], "structure": {"origin_choice": 2, "cell": {"a": 4.007, "c": 10.575}, "sites": [["Mg", "2c", 0.25, 0.25, 0.2353], ["Ir", "2a", 0.75, 0.25, 0], ["Ir", "2c", 0.25, 0.25, 0.6382], ["Ge", "2b", 0.75, 0.25, 0.5], ["Ge", "2c", 0.25, 0.25, 0.8668]], "relaxed_in": "r²SCAN", "starting_structure": "a calculated one from the Alexandria database"}, "values": {"plasma_frequency_eV": 4.36, "rms_fermi_velocity_1e5_m_per_s": 6.33, "resistivity_times_mean_free_path_1e-16_ohm_m2": 18.0, "lowest_plasma_frequency_eV": 3.18, "highest_plasma_frequency_eV": 4.84, "resistivity_times_mean_free_path_along_best_axis_1e-16_ohm_m2": 14.7, "resistivity_times_mean_free_path_along_worst_axis_1e-16_ohm_m2": 32.3}, "ground_state": {"method": "r²SCAN", "program": "dft", "energy_above_hull_meV_per_atom": 79, "magnetic_order": "none"}, "notes_on_the_results": {"notes": ["The plasma frequency is 4.84 eV in the ab plane and 3.18 along c, with a root mean square of 4.36. On their own k-mesh, these sums have 0.31 states per eV and atom at the Fermi level.", "The resistivity times λ is 14.7 × 10⁻¹⁶ Ω m² in the ab plane and 32.3 along c, with a harmonic mean of 18.0."]}, "run_times": {"this_property": ["r²SCAN single point with band energies (10 atoms, 256 k-points, bands at 50 k-points): 16 s on 4 vCPUs (Intel Xeon).", "r²SCAN single point with band energies, 6 runs (10 atoms, 256 k-points): from 6 s (bands at 126 k-points) to 21 s (bands at 320 k-points) on 16 vCPUs, summing to 74 s.", "BoltzTraP2, band interpolation and Boltzmann transport, 4 runs (10 atoms): from 6 s (8 bands, 50 irreducible k-points) to 11 s (9 bands, 765 irreducible k-points) on 4 vCPUs (AMD EPYC), summing to 33 s.", "Together these used 23 vCPU-minutes."]}}